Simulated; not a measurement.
{"material": "TaNi3", "structure_type": "space group I4/mmm", "space_group": "I4/mmm (139)", "method": "Plane-wave PAW DFT, on a perfect, fully ordered crystal. r²SCAN, PBEsol and RPBE each relaxed it at 0 K within its space group, and searched its primitive cell for a lower electronic or magnetic state. Each keeps its own lattice. The main method is r²SCAN, whose lattice and moments any further method takes, with no such search. Spin–orbit coupling is left out unless it's named. Each film or square line is a flawless single crystal at 295 K, with the bulk's bands, and with walls that are assumed to scatter every electron diffusely. Grain boundaries, liners, surface states and confinement are left out, so the narrowest widths only show that model's limit. It's solved in the relaxation-time approximation, in which each state takes the transport time of the nearest patch of the Fermi surface in the bulk's full Boltzmann solution for scattering by phonons. A mean is over 192 evenly spread orientations, as for long grains in series.", "lab_check": "This model passed its lab check on elemental metals' films. With diffuse faces the main method differed from 16 measured rises in resistivity of thin single-crystal films, of 6 elemental metals and nearly all from one laboratory, by 39% on average (12 too low), where our limit for passing is 50%, and gave about half of the one magnet's. It differed from 12 less certain values by a factor of 1.5 on average. An earlier study of this model missed a stricter limit on more films. Lines are unchecked. No compound has a firm check.", "conventional_cell_by_method": {"r²SCAN": {"a_A": 3.5992, "c_A": 7.4149}, "PBEsol": {"a_A": 3.5893, "c_A": 7.3925}, "RPBE": {"a_A": 3.6647, "c_A": 7.5526}}, "primitive_cell_in_r²SCAN": {"vectors_A": [[-1.7996, 1.7996, 3.7075], [1.7996, -1.7996, 3.7075], [1.7996, 1.7996, -3.7075]], "fractional_sites": [["Ta", 0.0, 0.0, 0.0], ["Ni", 0.5, 0.5, 0.0], ["Ni", 0.75, 0.25, 0.5], ["Ni", 0.25, 0.75, 0.5]]}, "largest_difference_from_a_fuller_solution_on_the_Cartesian_axes_at_5_to_20_nm_percent": {"r²SCAN": 2.4, "PBEsol": 2.3, "RPBE": 2.5, "r²SCAN with spin–orbit coupling": 2.3}, "widths_nm": [2, 3, 4, 5, 7, 10, 15, 20, 30, 50], "mean_resistivity_uohm_cm": {"r²SCAN": {"bulk": 9.59, "film": [38.4, 29.9, 25.3, 22.5, 19.0, 16.3, 14.0, 12.9, 11.7, 10.8], "line": [76.5, 54.5, 43.4, 36.7, 28.9, 23.0, 18.4, 16.1, 13.8, 12.0]}, "PBEsol": {"bulk": 9.58, "film": [38.5, 30.0, 25.4, 22.5, 19.0, 16.3, 14.1, 12.9, 11.7, 10.8], "line": [76.7, 54.7, 43.5, 36.8, 29.0, 23.1, 18.5, 16.1, 13.8, 12.0]}, "RPBE": {"bulk": 10.7, "film": [41.1, 32.1, 27.2, 24.2, 20.5, 17.7, 15.3, 14.1, 12.9, 11.9], "line": [80.6, 57.6, 46.0, 39.0, 30.8, 24.7, 19.9, 17.4, 15.0, 13.2]}, "r²SCAN with spin–orbit coupling": {"bulk": 9.79, "film": [38.8, 30.2, 25.6, 22.7, 19.2, 16.5, 14.2, 13.1, 11.9, 11.0], "line": [76.9, 54.9, 43.7, 37.0, 29.2, 23.3, 18.6, 16.3, 14.0, 12.2]}}, "least_and_most_of_the_orientations_tried_in_r²SCAN_uohm_cm": {"film": {"5 nm": [15.2, 26.8], "10 nm": [12.3, 19.3], "20 nm": [10.6, 15.1]}, "line": {"5 nm": [24.7, 45.2], "10 nm": [17.4, 28.0], "20 nm": [13.2, 19.3]}}, "by_top_face_in_r²SCAN_uohm_cm": {"(001), with the current along [100]": {"film": {"5 nm": 18.4, "10 nm": 14.0, "20 nm": 11.5}, "line": {"5 nm": 24.7, "10 nm": 17.4, "20 nm": 13.2}}, "(001), with the current at right angles to [100]": {"film": {"5 nm": 18.4, "10 nm": 14.0, "20 nm": 11.5}, "line": {"5 nm": 24.7, "10 nm": 17.4, "20 nm": 13.2}}, "(100), with the current along [010]": {"film": {"5 nm": 15.2, "10 nm": 12.3, "20 nm": 10.6}, "line": {"5 nm": 24.7, "10 nm": 17.4, "20 nm": 13.2}}, "(100), with the current at right angles to [010]": {"film": {"5 nm": 26.0, "10 nm": 19.0, "20 nm": 15.1}, "line": {"5 nm": 45.2, "10 nm": 28.0, "20 nm": 19.3}}, "(110), with the current along [1-11]": {"film": {"5 nm": 26.4, "10 nm": 18.8, "20 nm": 14.6}, "line": {"5 nm": 37.8, "10 nm": 24.3, "20 nm": 17.3}}, "(110), with the current at right angles to [1-11]": {"film": {"5 nm": 25.6, "10 nm": 18.0, "20 nm": 13.7}, "line": {"5 nm": 37.8, "10 nm": 23.6, "20 nm": 16.3}}, "(101), with the current along [010]": {"film": {"5 nm": 16.3, "10 nm": 12.8, "20 nm": 10.9}, "line": {"5 nm": 24.8, "10 nm": 17.4, "20 nm": 13.2}}, "(101), with the current at right angles to [010]": {"film": {"5 nm": 23.5, "10 nm": 17.5, "20 nm": 14.2}, "line": {"5 nm": 40.7, "10 nm": 25.6, "20 nm": 17.9}}, "(111), with the current along [1-10]": {"film": {"5 nm": 24.7, "10 nm": 17.1, "20 nm": 12.9}, "line": {"5 nm": 38.6, "10 nm": 23.5, "20 nm": 15.9}}, "(111), with the current at right angles to [1-10]": {"film": {"5 nm": 25.7, "10 nm": 18.6, "20 nm": 14.7}, "line": {"5 nm": 42.6, "10 nm": 26.7, "20 nm": 18.6}}}, "mean_resistivity_of_a_10_nm_line": {"range_across_methods_as_percent_of_their_mean": 7.0, "over_copper's_in_the_same_functional": {"r²SCAN": 2.84, "PBEsol": 2.88, "RPBE": 2.84, "r²SCAN with spin–orbit coupling": 2.87}}, "mean_resistivity_of_a_5_nm_line": {"range_across_methods_as_percent_of_their_mean": 6.1, "over_copper's_in_the_same_functional": {"r²SCAN": 2.53, "PBEsol": 2.56, "RPBE": 2.53, "r²SCAN with spin–orbit coupling": 2.55}}, "run_times": ["r²SCAN relaxation of the crystal, with a search for lower electronic states, in the DFT code (4 atoms): 628 s on 32 vCPUs (Intel Xeon).", "PBEsol relaxation of the crystal, with a search for lower electronic states, in the DFT code (4 atoms): 268 s on 32 vCPUs (Intel Xeon).", "RPBE relaxation of the crystal, with a search for lower electronic states, in the DFT code (4 atoms): 655 s on 32 vCPUs (Intel Xeon).", "r²SCAN phonons and phonon-limited resistivity, in the DFT code (4 atoms): 154 s on one H100.", "PBEsol phonons and phonon-limited resistivity, in the DFT code (4 atoms): 1,426 s on 32 vCPUs (AMD EPYC 9755).", "RPBE phonons and phonon-limited resistivity, in the DFT code (4 atoms): 84 s on one H100.", "r²SCAN with spin–orbit coupling phonons and phonon-limited resistivity, in the DFT code (4 atoms): 24,394 s on 32 vCPUs (Intel Xeon)."]}